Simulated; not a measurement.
{"formula": "Ra3MnN3", "space_group": "P6_3/m", "property": "electric field gradients and quadrupole couplings", "method": {"name": "r²SCAN+rVV10", "program": "dft", "known_error": "In our tests on 74 crystals, none a known magnet or with a U, 83 quadrupole couplings lay typically 10% from the measured ones, but small ones can be far off, and in four salts with nearly degenerate d orbitals Fe's Mössbauer splittings were mostly 1.6 to 3 times too large."}, "notes": ["The gradients are for atoms at rest. Vzz is the tensor's principal value of largest size. A coupling is the size of eQVzz/h, for the isotope's tabulated quadrupole moment Q (Stone, IAEA, INDC(NDS)-0833, 2021).", "We haven't compared a gradient at Ra with measurement, so the known error doesn't cover it.", "The gradients are those of the magnetic state, whose order, uneven filling of the orbitals or slight distortion can give a site a gradient or an asymmetry that the structure's symmetry forbids. Where it makes a site's atoms differ, the largest is given. An NQR line leaves out the hyperfine field of that order, which would split it.", "The values leave out spin–orbit coupling.", "The remaining notes are on the crystal's structure and ground state.", "Rough estimates, from structures that learned potentials relaxed, put some other structures of this formula higher, and DFT didn't calculate them.", "Nearly all the compounds of Ra from which the hull is built are copies of like elements' compounds, so a missing competing phase is likelier than usual.", "r²SCAN+rVV10 can give a metal moments that are too large, or that the real one lacks, and can choose the wrong order."], "caution": "Some of these results are doubtful; see the notes after them.", "values": {"sites": {"Ra": {"Vzz_1e21_V_per_m2": 19.3, "asymmetry": 0.31}, "Mn": {"Vzz_1e21_V_per_m2": 4.73, "asymmetry": 0.0, "Vzz_axis": "along c", "isotope": "55Mn", "quadrupole_coupling_size_MHz": 37.8, "highest_NQR_line_MHz": 11.3}, "N": {"Vzz_1e21_V_per_m2": 2.74, "asymmetry": 0.35, "isotope": "14N", "quadrupole_coupling_size_MHz": 1.36, "highest_NQR_line_MHz": 1.14}}}, "structure": {"cell": {"a": 8.346, "c": 5.633}, "sites": [["Ra", "6h", 0.3622, 0.0863, 0.25], ["Mn", "2c", "1/3", "2/3", 0.25], ["N", "6h", 0.1361, 0.6811, 0.25]], "relaxed_in": "r²SCAN+rVV10", "starting_structure": "a guess, made by putting other elements into another crystal's structure, with its cell estimated from like compounds, by learned potentials and a fit to DFT's volumes"}, "ground_state": {"method": "r²SCAN+rVV10", "program": "dft", "energy_above_hull_meV_per_atom": 0, "magnetic_order": "antiferromagnetic"}, "notes_on_the_results": {"notes": ["By Löwdin's projections, Mn's d orbitals hold 5.54 electrons, and dxy + dx²−y² − (dxz + dyz)/2 − dz² is −0.60, with z along the axis of Vzz. These counts move charge from anions to cations, so they compare only between sites with like neighbours, and to about 0.03 electron. A positive imbalance makes Vzz more positive, but uneven p orbitals, which aren't counted, often outweigh it.", "At Ra and N, a coarser mesh of k-points may change the gradient by up to a quarter, or by 0.04 × 10²¹ V/m² where it is small.", "The remaining notes are on the crystal's structure and ground state.", "One compound that might be among its lowest competing phases, Ra₈Mn₃N₉ (structure by analogy, space group P2_1/c, with 80 atoms in its primitive cell), went uncalculated, so the energy above the hull may be too low."]}, "run_times": {"this_property": ["r²SCAN+rVV10 single point with electric field gradients, 2 runs (14 atoms, spin-polarised): 4.2 min (324 k-points) and 6.4 min (768 k-points) on 16 vCPUs (Intel Xeon).", "r²SCAN+rVV10 single point (14 atoms, 324 k-points, spin-polarised): 2.5 min on 16 vCPUs (Intel Xeon).", "Together these used 3.5 vCPU-hours."]}}